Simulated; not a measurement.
{"material": "amorphous Al₅₃Zr₄₇ oxide", "nominal_atomic_percent": {"Al": 19.38, "O": 63.44, "Zr": 17.18}, "how_its_cells_were_made": "The learned potential PET-MAD-S 1.6 cooled 6 melts of about 101 atoms (starting temperature 3000 to 3900 K) at 66 to 86 K/ps, with its pressure corrected to DFT's, to 45% of their starting temperature, and then to 300 K in a few ps. VASP, in r²SCAN+rVV10 without spin, then relaxed each glass's atoms and volume at 0 K. Springs kept the hot anions from pairing. So fast a quench leaves more disorder than a real glass has, and the composition may really crystallise or unmix.", "cell": "Number 1 of 6. One cell's values scatter about the glass's.", "atoms_in_the_cell": {"Al": 20, "O": 64, "Zr": 17}, "structure": {"method": "A learned potential's quench, last relaxed in r²SCAN+rVV10 by our DFT code.", "cubic_cell_side_angstrom": 10.492, "positions_angstrom": {"Al": [[0.27, 6.24, 4.13], [2.74, 4.4, 5.62], [4.73, 3.07, 0.89], [7.51, 4.75, 0.88], [3.87, 2.05, 3.66], [2.73, 9.58, 2.9], [10.07, 4.2, 10.33], [3.75, 6.6, 3.28], [1.08, 1.94, 4.35], [1.26, 6.42, 1.54], [5.29, 9.86, 0.93], [0.88, 10.48, 6.77], [8.23, 3.57, 8.38], [4.07, 7.85, 8.28], [8.33, 9.4, 0.7], [2.89, 8.99, 10.41], [4.86, 6.13, 6.07], [9.23, 1.73, 5.85], [7.88, 5.97, 5.46], [4.62, 6.29, 0.74]], "O": [[8.45, 0.64, 1.72], [0.37, 2.15, 2.75], [8.42, 5.92, 7.15], [5.5, 2.31, 4.29], [6.43, 3.43, 1.33], [5.47, 6.61, 7.97], [4.5, 9.99, 9.88], [8.14, 5.41, 2.4], [5.36, 2.16, 9.91], [8.95, 3.4, 1.1], [8.24, 1.96, 9.1], [8.67, 7.88, 9.88], [2.26, 0.86, 7.53], [0.17, 0.54, 5.11], [10.44, 3.05, 5.18], [10.24, 1.26, 7.48], [0.51, 5.0, 2.81], [3.61, 2.56, 2.05], [5.22, 2.01, 7.23], [10.43, 9.17, 7.69], [3.8, 5.52, 4.62], [3.32, 0.37, 3.98], [0.77, 7.42, 2.95], [6.66, 8.86, 1.42], [10.06, 3.83, 8.49], [7.3, 10.31, 9.95], [1.67, 3.85, 7.05], [9.88, 10.06, 10.28], [2.25, 8.39, 8.64], [8.14, 2.29, 4.29], [3.0, 6.13, 1.77], [9.33, 5.26, 4.77], [5.83, 0.85, 1.75], [7.56, 8.59, 7.64], [1.34, 5.69, 5.47], [10.34, 7.77, 5.2], [9.02, 8.39, 2.05], [0.64, 2.69, 10.4], [5.3, 6.68, 2.46], [3.22, 8.18, 3.89], [8.29, 9.9, 4.15], [6.57, 4.1, 8.09], [0.32, 5.78, 0.16], [0.39, 6.42, 7.94], [6.54, 6.22, 0.33], [2.6, 2.84, 4.67], [4.51, 9.48, 7.42], [3.73, 9.29, 1.55], [3.38, 7.13, 6.71], [4.1, 7.51, 10.06], [1.07, 10.08, 2.57], [1.99, 9.38, 5.91], [8.02, 0.45, 6.5], [4.42, 4.64, 0.02], [2.03, 0.22, 10.42], [5.81, 10.23, 4.79], [7.75, 7.4, 4.47], [5.49, 7.78, 5.5], [8.33, 4.85, 9.75], [3.16, 2.67, 9.03], [8.37, 3.2, 6.62], [6.37, 5.13, 5.45], [4.23, 4.44, 6.7], [1.46, 8.01, 0.55]], "Zr": [[7.36, 6.69, 8.78], [0.24, 7.8, 9.51], [4.69, 3.92, 8.62], [10.31, 4.73, 6.66], [10.12, 9.08, 3.63], [4.12, 0.84, 8.49], [6.32, 3.14, 5.97], [4.03, 9.29, 5.46], [1.27, 2.44, 8.44], [0.54, 0.89, 0.94], [7.18, 9.04, 5.7], [7.26, 7.22, 2.46], [1.41, 7.6, 6.66], [7.34, 1.75, 0.37], [9.53, 3.71, 3.13], [6.99, 0.84, 3.45], [8.66, 10.33, 8.37]]}}, "density": {"method": "The volume that VASP's r²SCAN+rVV10 gave after the learned potential's quench.", "known_error": "It was 4% from the measured density (root mean square) in 45 oxide glasses and dense films.", "g_per_cm3": 4.48}, "thermal_conductivity": {"method": "Calculated by the harmonic theory of Allen and Feldman, in r²SCAN+rVV10 without spin, by our plane-wave PAW DFT code. That relaxed the cell's atoms again at its volume, to 0.003 eV/Å, and found its force constants by perturbation theory, at 500 eV and Γ. They were interpolated to 4×4×4 wavevectors, with the long-ranged forces of the Born charges. A mode's diffusivity sums its couplings to the others by the heat flux, and we gave that sum's delta function a Gaussian's standard deviation of 1.3 meV, which is four spacings of the lower half of the modes. The modes have Bose–Einstein statistics, and the structure is frozen at every temperature. Anharmonicity, the long free paths of sound waves, any electrons' heat and a film's interfaces are left out.", "known_error": "It usually reads low, and it failed its check on films. For about 55 bulk oxide glasses at room temperature, it gave a median 0.8 of the measured value, and 0.65 to 1.1 for eight in ten. About a quarter of those were measured as diffusivities, which we multiplied by our own heat capacities. For 19 oxide and nitride films the median was 0.8 too, but that range was 0.5 to 1.6, and it predicted the changes between one laboratory's films no better than assuming none. In–Zn and In–Ga–Zn oxides read 0.45 to 0.75, and no oxide of Hf or Zr could be checked. Other temperatures are nearly unchecked, and the cold values can be much lower still, as Si₃N₄'s was at 100 K.", "cautions": ["Some of these results are doubtful; see the notes after them."], "at_300_k_w_per_m_k": 1.13, "along_x_y_and_z_at_300_k_w_per_m_k": [1.15, 1.08, 1.16], "by_temperature_w_per_m_k": {"100 K": 0.486, "150 K": 0.725, "200 K": 0.906, "250 K": 1.04, "300 K": 1.13, "400 K": 1.25, "500 K": 1.32, "600 K": 1.36}, "notes_on_the_results": {"cautions": ["In this cell, halving or doubling the Gaussian changes the value at 100 K by 11%."]}}, "dielectric_response": {"method": "Perturbation theory in r²SCAN+rVV10 by our DFT code, on a shifted 2×2×2 mesh, with the ions' part from the harmonic modes at Γ. One soft mode can dominate that part in a cell.", "known_error": "These weren't themselves checked against measurements. In 356 oxide cells both constants were a median 2% above those of a method in VASP, whose static constant erred by about 25% against measured oxides. That one was 1.6 to 1.8 times too high for five of nine films with much La or Zr, and only 0.4 to 0.6 of the four highest measured constants, those of Nb₂O₅, SrTa₂O₆, LaLuO₃ and a bismuth borate.", "electronic_dielectric_constant": 3.81, "static_dielectric_constant": 16.8, "mean_born_charges_e": {"Al": 2.98, "O": -2.22, "Zr": 4.84}}, "run_times": ["r²SCAN+rVV10 relaxation, perturbation theory with a field and Allen–Feldman sums in our DFT code (101 atoms): 408 s on 16 vCPUs (AMD EPYC)."]}